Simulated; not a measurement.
{"formula": "FeRuIrGe", "space_group": "F-43m", "property": "Mössbauer parameters", "of": {"nucleus": "99Ru"}, "method": {"name": "r²SCAN", "program": "dft", "known_error": "In our tests its isomer shifts missed 11 measured ones by 0.06 mm/s on average, of a range of 1.9."}, "notes": ["The parameters are for atoms at rest. Velocities are for the γ ray of 89.4 keV.", "The hyperfine field rests on the calculated magnetic order, leaves out its orbital and dipolar parts, which can be as large, and isn't given as a value. In our tests on two oxides, with parallel spins, it was 0.9 and 2.9 times the measured one.", "The isomer shift is against Ru metal, from the density at the nucleus by a straight line that is fitted to the measured shifts of 11 sites. Four of those are complex ions, which we calculated in salts of our own choice.", "The values leave out spin–orbit coupling.", "The remaining notes are on the crystal's structure and ground state.", "r²SCAN puts the magnetic metals Cr, Fe and Co too low in energy beside many of their compounds, so one that has been made can seem unstable, most of all where that element is among its competing phases.", "The magnetic orders were compared without spin–orbit coupling, which is strong on Ru, and can change which is lowest.", "r²SCAN can give a metal moments that are too large, or that the real one lacks, and can choose the wrong order."], "structure": {"cell": {"a": 6.004}, "sites": [["Fe", "4a", 0, 0, 0], ["Ru", "4c", 0.25, 0.25, 0.25], ["Ir", "4d", 0.75, 0.75, 0.75], ["Ge", "4b", 0.5, 0.5, 0.5]], "relaxed_in": "r²SCAN", "starting_structure": "a calculated one from the Alexandria database"}, "values": {"sites": {"Ru": {"isomer_shift_mm_per_s": -0.61, "quadrupole_coupling_mm_per_s": 0, "contact_hyperfine_field_T": null}}}, "ground_state": {"method": "r²SCAN", "program": "dft", "energy_above_hull_meV_per_atom": 44, "magnetic_order": "ferromagnetic"}, "notes_on_the_results": {"notes": ["At Ru the calculation gives a contact hyperfine field of −37.8 T, counted as positive along the crystal's net spin moment.", "By Löwdin's projections, Ru's d orbitals hold 7.59 electrons. These counts move charge from anions to cations, so they compare only between sites with like neighbours, and to about 0.03 electron."]}, "run_times": {"this_property": ["r²SCAN single point with electric field gradients (4 atoms, 26×26×26 k-mesh, spin-polarised): 72 s on 16 vCPUs (Intel Xeon).", "r²SCAN single point with electric field gradients (4 atoms, 19×19×19 k-mesh, spin-polarised): 2.5 min on 4 vCPUs (Intel Xeon).", "r²SCAN single point (4 atoms, 16×16×16 k-mesh, spin-polarised): 1.8 min on 4 vCPUs (Intel Xeon).", "Together these used 36 vCPU-minutes."]}}